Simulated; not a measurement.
{"formula": "LaPuCd2As2O2", "space_group": "P4mm", "property": "effective masses", "method": {"name": "r²SCAN without spin–orbit coupling or phonons, as the bare bands' conductivity masses, averaged over each edge's carriers at 300 K", "program": "The DFT code and BoltzTraP2 26.3.1", "known_error": "We have no test on magnets or on bands as narrow as its electrons', whose masses depend strongly on the functional, and whose real carriers often hop as small polarons."}, "notes": ["A carrier's mass is the harmonic mean over directions.", "The distance to the next band is the least at one k-point, among the states within 0.1 eV of the edge.", "The moments are held in their order, which a real crystal may have lost at 300 K. Another order, even of nearly the same energy, can halve or double a heavy mass.", "Values are capped at 50 mₑ. A heavier mass is only rough, and the interpolation's noise can make it far too light.", "In reality an actinide's 5f bands are much changed by spin–orbit coupling and by correlation, which are left out, so the figures for any edge that is made of them are only a rough guide.", "The remaining notes are on the crystal's structure and ground state.", "A partly filled 5f shell has several states in r²SCAN, and a calculation can end in one that is up to 0.1 eV per atom above the lowest, with another gap and another ranking of the magnetic orders.", "r²SCAN puts the filled 5f levels of plutonium too high and the empty ones too low, so the real gap may be much wider than r²SCAN's.", "The ground state's two gaps alone don't show whether spin–orbit coupling has inverted the bands.", "With spin–orbit coupling a gap in r²SCAN is usually too narrow, unless the bands are inverted, so it needn't be nearer the real one than the gap without.", "r²SCAN can choose the wrong magnetic order, or give one to a crystal that really has none."], "caution": "Some of these results are doubtful; see the notes after them.", "values": {"electron_mass_mₑ": 35, "electron_masses_by_direction_mₑ": {"in the ab plane": 25, "along c": "over 50"}, "electron_density_of_states_mass_mₑ": 28, "effective_density_of_conduction_states_at_300_K_per_cm3": 3.7e+21, "distance_to_the_next_conduction_band_of_its_spin_eV": 0.0, "hole_mass_mₑ": 0.97, "hole_masses_by_direction_mₑ": {"in the ab plane": 0.65, "along c": 35}, "hole_density_of_states_mass_mₑ": 1.4, "effective_density_of_valence_states_at_300_K_per_cm3": 4e+19, "distance_to_the_next_valence_band_of_its_spin_eV": 0.68}, "structure": {"cell": {"a": 4.2, "c": 9.212}, "sites": [["La", "1a", 0, 0, 0], ["Pu", "1b", 0.5, 0.5, 0.2458], ["Cd", "2c", 0.5, 0, 0.6248], ["As", "1a", 0, 0, 0.4334], ["As", "1b", 0.5, 0.5, 0.822], ["O", "2c", 0.5, 0, 0.1315]], "relaxed_in": "r²SCAN", "starting_structure": "a calculated one from the Open Quantum Materials Database"}, "ground_state": {"method": "r²SCAN", "program": "dft", "energy_above_hull_meV_per_atom": 25, "magnetic_order": "antiferromagnetic"}, "notes_on_the_results": {"notes": ["Spin–orbit coupling, which is left out, takes much of r²SCAN's gap, so the real masses may be far from these, and even several times lighter.", "Electrons: 24.7 mₑ in the ab plane and 240 along c, with a harmonic mean of 35.3. Their density-of-states mass, with all bands and valleys, is 28.0 mₑ. At the edge's own wavevector, the next band of its spin lies 0.08 eV higher. Among the states within 0.1 eV of the edge, that vertical distance falls to zero.", "The gap of these bands, 0.51 eV, is well under HSE06's, 1.55, so their edges may be other states than the real ones, or have other shapes.", "The magnetic cell is twice as large as the crystal's primitive cell. That folds the bands, so the next band can be the same one, brought from another wavevector.", "The remaining notes are on the crystal's structure and ground state.", "The ground state's moments on plutonium are the spins alone, without the orbital moments that spin–orbit coupling brings. The real moments on plutonium, and their order, may be quite different, or they may vanish."]}, "run_times": {"this_property": ["r²SCAN single point with band energies, 6 runs (16 atoms, 128 k-points, spin-polarised): from 46 s (bands at 24 k-points) to 5.5 min (bands at 320 k-points) on 16 vCPUs, summing to 17 min.", "r²SCAN single point with band energies (16 atoms, 128 k-points, bands at 1 k-point, spin-polarised): 5.2 min on 4 vCPUs (Intel Xeon).", "BoltzTraP2, band interpolation and Boltzmann transport (16 atoms, 12 bands, 210 irreducible k-points): 7 s on 4 vCPUs (AMD EPYC).", "Together these used 4.9 vCPU-hours."]}}